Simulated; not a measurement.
{"formula": "HgSb4S8", "space_group": "C2/c", "property": "the gap and the moments in a hybrid functional", "method": {"name": "a hybrid functional, starting from the crystal as relaxed in r²SCAN+rVV10", "program": "dft", "settings": {"hybrid": "B3LYP"}, "run_in": "B3LYP", "as_run": ["The DFT code calculated the crystal as relaxed in r²SCAN+rVV10, with no atom moved, in B3LYP, which has 20% exact exchange at every range, with parameters fitted to molecules."], "in_general": "Bands and any moments are made self-consistent in the hybrid from the ground state's magnetic order, with atoms held and without spin–orbit coupling. The less a crystal screens, the more exact exchange it needs. In our tests against 125 nonmagnetic solids' measured gaps, HSE06 was mostly nearer where PBE0 gave under 5 eV, which averaged 0.5 too wide. PBE0 was nearer above. Beyond 6.5 eV both fell short. The DFT code gives the levels and the moments, and our own scripts find the band edges among them."}, "notes": ["The DFT code calculated the crystal as relaxed in r²SCAN+rVV10, with no atom moved, in B3LYP, which has 20% exact exchange at every range, with parameters fitted to molecules."], "structure": {"cell": {"a": 21.714, "b": 3.926, "c": 30.305, "beta": 104.1}, "sites": [["Hg", "4a", 0, 0, 0], ["Hg", "4e", 0, 0.5022, 0.25], ["Sb", "8f", 0.0745, 0.0202, 0.8693], ["Sb", "8f", 0.0746, 0.4828, 0.1193], ["Sb", "8f", 0.2142, 0.4727, 0.0423], ["Sb", "8f", 0.2142, 0.0449, 0.7921], ["S", "8f", 0.0387, 0.0023, 0.672], ["S", "8f", 0.0387, 0.4982, 0.4221], ["S", "8f", 0.0924, -0.0022, 0.5596], ["S", "8f", 0.0923, 0.4999, 0.3096], ["S", "8f", 0.1822, 0.4846, 0.2286], ["S", "8f", 0.1823, 0.0059, 0.9787], ["S", "8f", 0.2225, 0.0103, 0.6486], ["S", "8f", 0.2224, 0.4933, 0.8986]], "relaxed_in": "r²SCAN+rVV10", "starting_structure": "a measured one from the Crystallography Open Database"}, "values": {"band_gap_by_B3LYP_in_eV": 2.18}, "notes_on_the_results": {"notes": ["Band gap (B3LYP): 2.18 eV, indirect, from a point near k = (0.13, 0.22, 0.03) to a point near k = (0.42, 0, −0.36). The least direct gap is 2.30 eV, at a point near k = (0.15, 0, −0.15). r²SCAN+rVV10's own gap is 1.30 eV, and its least direct gap is 1.41 eV. Here k is in the reciprocal axes of the conventional cell."]}, "run_times": {"this_calculation": ["B3LYP single point with band energies (52 atoms, 12 k-points, bands at 3 k-points): 1.7 min on 32 vCPUs (AMD EPYC)."]}}